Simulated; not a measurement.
{"formula": "Ho6RhBi2", "space_group": "P-62m", "property": "magnetic moments under pressure", "method": {"name": "r²SCAN+rVV10, from cells of slightly less and more volume with the shape and atoms relaxed, at 0 K", "program": "our DFT code", "known_error": "In our tests of r²SCAN on three strongly magnetic metals, the net moment's fall with pressure was within 12% of the measured one in two of them, but three times too small in YFe₂, and in 29 crystals whose d ln m/d ln V was 1 or more, another meta-GGA found no magnetic order in half, and typically differed by a factor of two in the rest; none of those tests used our PAW files with 4f in the core."}, "notes": ["The values leave out spin–orbit coupling.", "The remaining notes are on the crystal's structure and ground state.", "Ho is calculated as trivalent, with its 4f electrons held in the core, so their moment and levels are left out. Its PAW file is pslibrary's, regenerated with an added f projector that was set by agreement with VASP.", "The ground state's values with spin–orbit coupling are our DFT code's without it, plus the changes that VASP finds in r²SCAN, since our DFT code can't add it with our PAW files that hold 4f electrons in the core.", "r²SCAN+rVV10 can give a metal moments that are too large, or that the real one lacks, and can choose the wrong order."], "structure": {"cell": {"a": 8.279, "c": 4.094}, "sites": [["Ho", "3f", 0.3956, 0, 0], ["Ho", "3g", 0.7622, 0, 0.5], ["Rh", "1a", 0, 0, 0], ["Bi", "2d", "1/3", "2/3", 0.5]], "relaxed_in": "r²SCAN+rVV10", "starting_structure": "a calculated one from the Materials Project"}, "values": {"log_moment_slope_with_log_volume": 0.28, "hydrostatic_bulk_modulus_GPa": 68.0}, "ground_state": {"method": "r²SCAN+rVV10", "program": "our DFT code", "energy_above_hull_meV_per_atom": 10, "magnetic_order_without_4f_moments": "ferromagnetic"}, "notes_on_the_results": {"notes": ["With 2% less and more volume (steps of 0.02 in ln V), and the shape and atoms relaxed, in the same magnetic order, the pressure changes by +1.41 and −1.30 GPa, which is a bulk modulus of 68.0 GPa. Each 1% of volume changes a by 0.31% and c by 0.38%.", "The integral of the spin density's size, which is 0.41 μB per atom, changes by −0.66% when squeezed and by +0.47% when stretched, so d ln m/d ln V is 0.28. The net moment changes by −0.019 and +0.016 μB per formula unit.", "The remaining notes are on the crystal's structure and ground state.", "Its lanthanide's own metal may have a lower magnetic order or stacking than we have counted, which could raise the energy above the hull slightly."]}, "run_times": {"this_property": ["Our DFT code, r²SCAN+rVV10 relaxation in a fixed cell, 5 runs (9 atoms, 432 k-points, spin-polarised): from 41 s (1 step) to 64 s (3 steps) on 16 vCPUs (AMD EPYC), summing to 4.6 min."]}}